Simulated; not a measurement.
{"series": "Ions by the loss of F from SeFX, in the gas", "what_changes": "the ligand X", "about": "These values are gathered from the members' own records, and the series may have further members that aren't given here. A pair of members is compared in the methods that have both. The methods disagree on it if two put it in opposite orders, each by more than any stated margin, and it's otherwise too close to tell if one is within that margin. Signs are counted likewise. A percentage is null where the mean size is within the margin. Agreement between methods doesn't show that they're right.", "quantities": [{"quantity": "the threshold at 0 K of dissociative attachment, with the electron on what is lost, in eV", "methods_and_checks": ["A threshold is the least energy that an electron has to bring for the parts at rest, with no barrier or resonance calculated, and a negative one means that the step gives out energy. Single points in PySCF, in a triple-zeta basis with diffuse functions (quadruple zeta for CCSD(T)), on ωB97X-D3(BJ) structures, with a shared spin–orbit shift and, unless the value is vertical, zero-point energy. A member may never have been made. Each ion has the lowest form that any start reached. Other isomers weren't searched for, and may lie lower. Thresholds of attachment aren't checked against measurements."], "members": [{"member": "e⁻ + SeHF → SeH + F⁻ (X = H)", "ωB97M-V": -0.07, "PBE0-D3(BJ)": -0.02, "r²SCAN-D4": -0.03, "B2GP-PLYP-D3(BJ)": -0.16, "CCSD(T)": -0.07}, {"member": "e⁻ + SeEtF → SeEt + F⁻ (X = Et)", "ωB97M-V": 0.15, "PBE0-D3(BJ)": 0.18, "r²SCAN-D4": 0.19, "B2GP-PLYP-D3(BJ)": 0.06, "CCSD(T)": 0.15}, {"member": "e⁻ + Se(SiMe3)F → Se(SiMe3) + F⁻ (X = SiMe3, trimethylsilyl)", "ωB97M-V": -0.01, "PBE0-D3(BJ)": 0.02, "r²SCAN-D4": 0.02, "B2GP-PLYP-D3(BJ)": -0.1, "CCSD(T)": -0.02}, {"member": "e⁻ + SeF2 → SeF + F⁻ (X = F)", "ωB97M-V": 0.2, "PBE0-D3(BJ)": 0.25, "r²SCAN-D4": 0.28, "B2GP-PLYP-D3(BJ)": 0.12, "CCSD(T)": 0.23}], "agreement": {"margin": 0.05, "all methods": {"on_each_member's_sign": {"agree": 2, "disagree": 0, "too_close_to_tell": 2}, "on_each_pair's_order": {"agree": 4, "disagree": 0, "too_close_to_tell": 2}}, "PBE0-D3(BJ) against ωB97M-V": {"on_each_member's_sign": {"agree": 2, "disagree": 0, "too_close_to_tell": 2}, "on_each_pair's_order": {"agree": 4, "disagree": 0, "too_close_to_tell": 2}, "mean_difference": 0.04, "mean_absolute_difference_as_percent_of_the_mean_size": 37.2, "mean_absolute_difference_in_changes_between_members_as_percent_of_their_mean_size": 8.2}, "r²SCAN-D4 against ωB97M-V": {"on_each_member's_sign": {"agree": 2, "disagree": 0, "too_close_to_tell": 2}, "on_each_pair's_order": {"agree": 4, "disagree": 0, "too_close_to_tell": 2}, "mean_difference": 0.0475, "mean_absolute_difference_as_percent_of_the_mean_size": 44.2, "mean_absolute_difference_in_changes_between_members_as_percent_of_their_mean_size": 15.5}, "B2GP-PLYP-D3(BJ) against ωB97M-V": {"on_each_member's_sign": {"agree": 3, "disagree": 0, "too_close_to_tell": 1}, "on_each_pair's_order": {"agree": 5, "disagree": 0, "too_close_to_tell": 1}, "mean_difference": -0.0875, "mean_absolute_difference_as_percent_of_the_mean_size": 81.4, "mean_absolute_difference_in_changes_between_members_as_percent_of_their_mean_size": 3.1}, "CCSD(T) against ωB97M-V": {"on_each_member's_sign": {"agree": 3, "disagree": 0, "too_close_to_tell": 1}, "on_each_pair's_order": {"agree": 4, "disagree": 0, "too_close_to_tell": 2}, "mean_difference": 0.005, "mean_absolute_difference_as_percent_of_the_mean_size": 9.3, "mean_absolute_difference_in_changes_between_members_as_percent_of_their_mean_size": 12.4}}}, {"quantity": "the threshold at 0 K of dissociative ionisation, in eV", "methods_and_checks": ["A threshold is the least energy that an electron has to bring for the parts at rest, with no barrier or resonance calculated, and a negative one means that the step gives out energy. Single points in PySCF, in a triple-zeta basis with diffuse functions (quadruple zeta for CCSD(T)), on ωB97X-D3(BJ) structures, with a shared spin–orbit shift and, unless the value is vertical, zero-point energy. A member may never have been made. Each ion has the lowest form that any start reached. Other isomers weren't searched for, and may lie lower. The check that follows covers only the members that are marked as within it. On 16 measured thresholds of dissociative ionisation (of halomethanes, three hydrides and three carbonyls), ωB97M-V is off by a mean of 0.25 eV (2.1%), which passes the limit of 3% that was set beforehand, as do its trends."], "members": [{"member": "e⁻ + SeHF → SeH⁺ + F + 2 e⁻ (X = H)", "ωB97M-V": 13.04, "PBE0-D3(BJ)": 12.98, "r²SCAN-D4": 13.07, "B2GP-PLYP-D3(BJ)": 12.92, "CCSD(T)": 13.02}, {"member": "e⁻ + Se(SiMe3)F → Se(SiMe3)⁺ + F + 2 e⁻ (X = SiMe3, trimethylsilyl)", "ωB97M-V": 11.74, "PBE0-D3(BJ)": 11.61, "r²SCAN-D4": 11.69, "B2GP-PLYP-D3(BJ)": 11.64, "CCSD(T)": 11.79}, {"member": "e⁻ + SeF2 → SeF⁺ + F + 2 e⁻ (X = F)", "ωB97M-V": 13.34, "PBE0-D3(BJ)": 13.24, "r²SCAN-D4": 13.31, "B2GP-PLYP-D3(BJ)": 13.22, "CCSD(T)": 13.34}], "agreement": {"margin": 0.05, "all methods": {"on_each_member's_sign": {"agree": 3, "disagree": 0}, "on_each_pair's_order": {"agree": 3, "disagree": 0}}, "PBE0-D3(BJ) against ωB97M-V": {"on_each_member's_sign": {"agree": 3, "disagree": 0}, "on_each_pair's_order": {"agree": 3, "disagree": 0}, "mean_difference": -0.0967, "mean_absolute_difference_as_percent_of_the_mean_size": 0.8, "mean_absolute_difference_in_changes_between_members_as_percent_of_their_mean_size": 4.4}, "r²SCAN-D4 against ωB97M-V": {"on_each_member's_sign": {"agree": 3, "disagree": 0}, "on_each_pair's_order": {"agree": 3, "disagree": 0}, "mean_difference": -0.0167, "mean_absolute_difference_as_percent_of_the_mean_size": 0.3, "mean_absolute_difference_in_changes_between_members_as_percent_of_their_mean_size": 5.0}, "B2GP-PLYP-D3(BJ) against ωB97M-V": {"on_each_member's_sign": {"agree": 3, "disagree": 0}, "on_each_pair's_order": {"agree": 3, "disagree": 0}, "mean_difference": -0.113, "mean_absolute_difference_as_percent_of_the_mean_size": 0.9, "mean_absolute_difference_in_changes_between_members_as_percent_of_their_mean_size": 1.2}, "CCSD(T) against ωB97M-V": {"on_each_member's_sign": {"agree": 3, "disagree": 0}, "on_each_pair's_order": {"agree": 3, "disagree": 0}, "mean_difference": 0.01, "mean_absolute_difference_as_percent_of_the_mean_size": 0.2, "mean_absolute_difference_in_changes_between_members_as_percent_of_their_mean_size": 4.4}}}, {"quantity": "the threshold at 0 K of dissociative attachment, with the electron on what remains, in eV", "methods_and_checks": ["A threshold is the least energy that an electron has to bring for the parts at rest, with no barrier or resonance calculated, and a negative one means that the step gives out energy. Single points in PySCF, in a triple-zeta basis with diffuse functions (quadruple zeta for CCSD(T)), on ωB97X-D3(BJ) structures, with a shared spin–orbit shift and, unless the value is vertical, zero-point energy. A member may never have been made. Each ion has the lowest form that any start reached. Other isomers weren't searched for, and may lie lower. Thresholds of attachment aren't checked against measurements."], "members": [{"member": "e⁻ + SeHF → SeH⁻ + F (X = H)", "ωB97M-V": 1.19, "PBE0-D3(BJ)": 1.11, "r²SCAN-D4": 1.14, "B2GP-PLYP-D3(BJ)": 1.13, "CCSD(T)": 1.15}, {"member": "e⁻ + Se(SiMe3)F → Se(SiMe3)⁻ + F (X = SiMe3, trimethylsilyl)", "ωB97M-V": 0.93, "PBE0-D3(BJ)": 0.87, "r²SCAN-D4": 0.88, "B2GP-PLYP-D3(BJ)": 0.85, "CCSD(T)": 0.81}, {"member": "e⁻ + SeF2 → SeF⁻ + F (X = F)", "ωB97M-V": 1.33, "PBE0-D3(BJ)": 1.3, "r²SCAN-D4": 1.4, "B2GP-PLYP-D3(BJ)": 1.29, "CCSD(T)": 1.33}], "agreement": {"margin": 0.05, "all methods": {"on_each_member's_sign": {"agree": 3, "disagree": 0}, "on_each_pair's_order": {"agree": 3, "disagree": 0}}, "PBE0-D3(BJ) against ωB97M-V": {"on_each_member's_sign": {"agree": 3, "disagree": 0}, "on_each_pair's_order": {"agree": 3, "disagree": 0}, "mean_difference": -0.0567, "mean_absolute_difference_as_percent_of_the_mean_size": 4.9, "mean_absolute_difference_in_changes_between_members_as_percent_of_their_mean_size": 12.5}, "r²SCAN-D4 against ωB97M-V": {"on_each_member's_sign": {"agree": 3, "disagree": 0}, "on_each_pair's_order": {"agree": 3, "disagree": 0}, "mean_difference": -0.01, "mean_absolute_difference_as_percent_of_the_mean_size": 4.9, "mean_absolute_difference_in_changes_between_members_as_percent_of_their_mean_size": 30.0}, "B2GP-PLYP-D3(BJ) against ωB97M-V": {"on_each_member's_sign": {"agree": 3, "disagree": 0}, "on_each_pair's_order": {"agree": 3, "disagree": 0}, "mean_difference": -0.06, "mean_absolute_difference_as_percent_of_the_mean_size": 5.2, "mean_absolute_difference_in_changes_between_members_as_percent_of_their_mean_size": 10.0}, "CCSD(T) against ωB97M-V": {"on_each_member's_sign": {"agree": 3, "disagree": 0}, "on_each_pair's_order": {"agree": 3, "disagree": 0}, "mean_difference": -0.0533, "mean_absolute_difference_as_percent_of_the_mean_size": 4.6, "mean_absolute_difference_in_changes_between_members_as_percent_of_their_mean_size": 30.0}}}]}